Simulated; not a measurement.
{"formula": "CrMnNi2", "space_group": "I-4m2", "property": "relaxed structure and formation energy", "method": {"name": "r²SCAN", "program": "dft", "known_error": "On magnetic metals in our tests, it missed measured formation enthalpies by 0.08 eV per atom and volumes by 2% on average. Its competing phases and elements may have used any of our builds. Put on one zero, their energies agreed within 0.13 meV per atom in nine of ten, but about one magnetic run in fifty ended in another state."}, "notes": ["A learned potential took the relaxation's first steps, and DFT finished it. No distortion of lower symmetry was looked for, except any that an order of spins or orbitals brings, so the crystal may be unstable against one.", "The hull is built from a list of measured and predicted phases of these elements, in the same method. Most of those were relaxed by a learned potential and then loosely by DFT, which in a few left the potential's cell as it was.", "In our tests the cohesive energies of 22 transition metals missed by 0.4 eV per atom on average, and a compound carries its elements' errors in proportion.", "The states at the Fermi level are averaged over about 0.1 eV.", "A label such as Ni1 counts that element's sites, in the structure's order.", "Our list of phases has no other structure of this formula, so none was compared.", "r²SCAN puts the magnetic metals Cr, Fe and Co too low in energy beside many of their compounds, so one that has been made can seem unstable, most of all where that element is among its competing phases. In our tests, the formation energies of CoSb, Co₂P, Zr₂Co, HfCo₂, FeGe, FeSi and Cr₃Si lay about 0.1 to 0.2 eV per atom above measured ones, but those of Pt's alloys with Cr or Fe (CrPt₃, FePt, FePt₃ and Fe₃Pt) lay about as far below.", "r²SCAN can give a metal moments that are too large, or that the real one lacks, and can choose the wrong order."], "values": {"formation_energy_eV_per_atom": -0.07, "energy_above_hull_meV_per_atom": 105, "cohesive_energy_eV_per_atom": 4.07, "band_gap_eV": 0.0, "states_at_fermi_level_per_eV_per_atom": 1.06, "unenhanced_sommerfeld_coefficient_mJ_per_K2_per_mol_of_atoms": 2.49, "density_g_per_cm3": 7.82, "volume_Å3_per_atom": 11.91, "magnetic_order": "ferrimagnetic", "kind_of_order_is_decided_in_this_method": true, "net_moment_μB_per_formula_unit": 1.05, "dimensions_of_bonding": 3, "is_polar": false, "nearest_neighbours_Å": {"Cr–Ni": 2.56, "Mn–Ni": 2.56}, "neighbours": {"Cr": "8 Ni at 2.56 Å and 4 Mn at 2.56 Å [cuboctahedron]", "Mn": "8 Ni at 2.56 Å and 4 Cr at 2.56 Å [cuboctahedron]", "Ni1": "4 Cr at 2.56 Å, 4 Mn at 2.56 Å and 4 Ni at 2.56 Å [cuboctahedron]", "Ni2": "4 Mn at 2.56 Å, 4 Cr at 2.56 Å and 4 Ni at 2.56 Å [cuboctahedron]"}, "shortest_distances_of_other_pairs_Å": {"Cr–Cr": 3.62, "Mn–Mn": 3.62}, "lowest_mixture_of_other_formulas": [{"formula": "MnNi3", "space_group": "Pm-3m", "share_of_atoms": 0.5, "formation_energy_eV_per_atom": -0.203, "structure_is_from": "the Materials Project"}, {"formula": "MnNi", "space_group": "Pm-3m", "share_of_atoms": 0.25, "formation_energy_eV_per_atom": -0.292, "structure_is_from": "the Materials Project"}, {"formula": "Cr", "share_of_atoms": 0.25}], "energy_above_that_mixture_meV_per_atom": 105}, "structure": {"cell": {"a": 3.621, "c": 7.265}, "sites": [["Cr", "2a", 0, 0, 0], ["Mn", "2c", 0, 0.5, 0.25], ["Ni", "2b", 0, 0, 0.5], ["Ni", "2d", 0, 0.5, 0.75]], "relaxed_in": "r²SCAN", "before_relaxation": {"source": "a calculated one from the Alexandria database", "space_group": "I-4m2", "cell": {"a": 3.618, "c": 7.118}, "sites": [["Cr", "2a", 0, 0, 0], ["Mn", "2c", 0, 0.5, 0.25], ["Ni", "2b", 0, 0, 0.5], ["Ni", "2d", 0, 0.5, 0.75]]}}, "notes_on_the_results": {"notes": ["The formation energy is relative to antiferromagnetic bcc Cr, antiferromagnetic δ-Mn (lower in r²SCAN than its usual form) and ferromagnetic fcc Ni."]}, "run_times": {"relaxation_and_ground_state": ["The learned potential PET-OMat, first guess at the structure, which DFT may not use (4 atoms): 9 s on 4 vCPUs (AMD EPYC).", "r²SCAN single point, 16 runs (spin-polarised): from 6 s (4 atoms, 972 k-points, light settings) to 47 s (16 atoms, 256 k-points, light settings) on 4 vCPUs, summing to 3.6 min.", "r²SCAN single point, 11 runs (spin-polarised): from 6 s (8 atoms, 512 k-points, light settings) to 37 s (16 atoms, 256 k-points, light settings) on 16 vCPUs, summing to 3.4 min.", "r²SCAN relaxation, 3 runs (4 atoms, spin-polarised): from 36 s (864 k-points, 6 steps) to 53 s (800 k-points, 9 steps) on 4 vCPUs (Intel Xeon), summing to 2.1 min.", "r²SCAN relaxation, 8 runs (spin-polarised): from 16 s (8 atoms, 384 k-points, 6 steps) to 59 s (8 atoms, 900 k-points, 7 steps) on 16 vCPUs (Intel Xeon), summing to 4.0 min.", "r²SCAN single point with band energies (4 atoms, 4,500 k-points, bands at 392 k-points, spin-polarised): 23 s on 16 vCPUs (Intel Xeon).", "Together these used 2.5 vCPU-hours."]}}